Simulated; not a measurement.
{"formula": "BiSbI6", "space_group": "C2", "property": "spin–orbit splittings at the band edges", "method": {"name": "r²SCAN with spin–orbit coupling", "program": "dft", "known_error": "In our tests on 11 semiconductors with no atom heavier than tellurium, r²SCAN's split-off energies were typically 5% under the measured ones (in Carrier and Wei, arXiv:cond-mat/0403409), while its gaps are usually too narrow, and its spin splittings have had only one test against measurement (Sakano et al., arXiv:1205.3005)."}, "notes": ["The bands, and so the gap, were made self-consistent with spin–orbit coupling, with no atom moved.", "Coordinates of k are in the reciprocal axes of the conventional cell.", "The remaining notes are on the crystal's structure and ground state.", "Without spin–orbit coupling, the gap in r²SCAN+rVV10 of a compound of Pb, Bi or Po can be far wider than the real one, as it is in PbTe and Bi₂Te₃.", "With spin–orbit coupling a gap in r²SCAN+rVV10 is usually too narrow, so it needn't be nearer the real one than the gap without."], "values": {"r²SCAN_gap_without_the_coupling_eV": 2.3, "r²SCAN_gap_with_the_coupling_eV": 1.51, "valence_top_at": "near k = (0, 0, 0.46)", "conduction_bottom_at": "near k = (0, 0, 0.38)", "valence_spin_splitting_meV": 15, "valence_spin_splitting_coefficient_α_eV_Å": 0.23, "conduction_spin_splitting_meV": 20, "conduction_spin_splitting_coefficient_α_eV_Å": 0.16}, "structure": {"cell": {"a": 7.478, "b": 12.958, "c": 7.411, "beta": 109.47}, "sites": [["Bi", "2a", 0, 0, 0], ["Sb", "2a", 0, 0.6665, 0], ["I", "4c", 0.2464, 0.8306, 0.2604], ["I", "4c", 0.2444, 0.6667, 0.7459], ["I", "4c", 0.2476, 0.5033, 0.2554]], "relaxed_in": "r²SCAN+rVV10", "starting_structure": "a calculated one from the Open Quantum Materials Database"}, "ground_state": {"method": "r²SCAN+rVV10", "program": "dft", "energy_above_hull_meV_per_atom": 2, "magnetic_order": "none"}, "notes_on_the_results": {"notes": ["Without the coupling, the conduction edge at the zone-boundary point k = (0, 0, 0.5) has three levels within 362 meV. With it, the second pair of levels there lies 970 meV higher than the first, and the third 1.19 eV higher. The closest fit to one threefold level has a split-off energy of 1.05 eV. That doesn't count as a value, since levels so far apart may be unrelated, and fit by chance.", "Without the coupling, the valence edge isn't a threefold level that lies clear of the other bands, so it gets no split-off energy.", "Spins at the valence edge: the band's two branches lie 15 meV apart. The edge lies 0.038 Å⁻¹ from the zone-boundary point k = (0, 0, 0.5), where time reversal makes them meet, and 2.6 meV higher than the band there. Near that point they part by 2αk, with a linear coefficient α of 0.23 eV Å roughly along [1 0 1] and 0.09 across it. The spins point towards the point or away from it, in a radial pattern. Their component along any one axis makes up at most 75% of their squared length, with each direction of k weighted by its splitting squared. Rashba's pattern makes up 2% of the spins' squared length, with the same weights.", "Spins at the conduction edge: the band's two branches lie 20 meV apart. The edge lies 0.112 Å⁻¹ from the zone-boundary point k = (0, 0, 0.5), where time reversal makes them meet, and 5.9 meV lower than the band there. Near that point they part by 2αk, with a linear coefficient α of 0.16 eV Å roughly across [3 0 2] and next to nothing along it. The edge's offset is partly in a direction with less splitting, and parts the levels only as 0.074 Å⁻¹ would at the largest α. The spins point towards the point or away from it, in a radial pattern. Their component along any one axis makes up at most 80% of their squared length, with each direction of k weighted by its splitting squared. But the spin–orbit field that splits the branches keeps less to one axis than the spins do, since they follow it more fully along some axes than along others. The field's share, which is the largest α² over the sum of α² along α's three principal axes, is 54%, and counts as the overall share. Rashba's pattern makes up 7% of the spins' squared length, with the same weights."]}, "run_times": {"this_property": ["r²SCAN single point, 2 runs (8 atoms): 16 s (3×3×3 k-mesh) and 43 s (5×5×5 k-mesh) on 4 vCPUs (Intel Xeon).", "r²SCAN single point with band energies, 3 runs (8 atoms, 3×3×3 k-mesh): from 35 s (bands at 34 k-points) to 61 s (bands at 77 k-points) on 4 vCPUs (Intel Xeon), summing to 2.4 min.", "r²SCAN+SOC single point with band energies (8 atoms, 3×3×3 k-mesh, with a search for the band edges over many further k-points): 41 s on 16 vCPUs (Intel Xeon).", "Together these used 25 vCPU-minutes."]}}